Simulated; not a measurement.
{"formula": "MoZnAl2", "space_group": "I4/mmm", "property": "optical response and colour of a metal", "method": {"name": "r²SCAN", "program": "dft", "known_error": "In our tests on 21 metals, its reflectance near 633 nm missed the measured one by 4 percentage points in the median, but by 19 to 28 in copper, TiN and AuAl₂, and in an earlier test by 38 in VN."}, "notes": ["The spectrum is that of independent particles, without local fields or spin–orbit coupling. The free electrons' damping isn't calculated, but taken as 0.1 eV. The transitions between bands are smeared by 0.1 eV, and their lifetimes, which would smooth peaks and dips, are left out.", "A reflectance is a flat surface's at normal incidence, and the colour is that of its mirror reflection in daylight. They and ε are means over polarisations. The film is free-standing and has that mean ε, and the sunlight is AM1.5G. The sphere is far smaller than the wavelength, and a value for a range is a mean over photon energy.", "The lowest plasmon is taken as the first energy at which ε₁ rises through zero with an ε₂ under 2, or under 5 if that zero is sharp. The strongest peak of energy loss can lie far higher. Over 8 eV ε₁ often grazes zero, so the plasmon can be many eV wide, and another zero could have counted. Its energy hasn't been tested against measurement."], "structure": {"cell": {"a": 3.762, "c": 8.27}, "sites": [["Mo", "2a", 0, 0, 0], ["Zn", "2b", 0, 0, 0.5], ["Al", "4d", 0, 0.5, 0.25]], "relaxed_in": "r²SCAN", "starting_structure": "a calculated one from the Alexandria database"}, "values": {"unscreened_plasma_energy_of_free_electrons_eV": 2.05, "polarisation_of_plasmon_and_onset": "none, as they are those of the mean ε", "lowest_plasmon_eV": 18.24, "interband_onset_eV": null, "reflectance_percent": {"450 nm": 55, "550 nm": 51, "633 nm": 46, "650 nm": 46}, "permittivity_at_633_nm": {"ε1": 26, "ε2": 10}, "interband_ε2": {"0.5 eV": 3.1, "0.75 eV": 4.8, "1 eV": 7.8, "1.25 eV": 8.5, "1.5 eV": 8.8, "2 eV": 12, "3 eV": 25, "5 eV": 20}, "colour_CIELAB": {"L*": 77, "a*": -2, "b*": -4, "C*": 4}, "sunlight_absorbed_by_an_opaque_piece_percent": 54, "daylight_through_a_10_nm_film_percent": 17, "width_of_hyperbolic_range_eV": 0.0, "absorption_of_a_small_sphere_in_water_um2_per_um3": {"400 to 700 nm": 5.4, "700 to 1350 nm": 2.0}, "mean_interband_ε2_from_800_to_2500_nm": 6.9}, "ground_state": {"method": "r²SCAN", "program": "dft", "energy_above_hull_meV_per_atom": 0, "magnetic_order": "none"}, "notes_on_the_results": {"notes": ["The free electrons' plasma energy is 2.05 eV (2.1 across c and 2.0 along c). The mean ε₁ first rises through zero at 0.40 eV, but with an ε₂ of 8.9 that is too damped to count as a plasmon. The lowest zero that is sharp, or has little loss, is the plasmon at 18.24 eV.", "Up to 8 eV, the mean ε₂ of the transitions between bands has local peaks of 27 at 2.5 eV and 21 at 4.1 eV. It is already over 1 at 0.3 eV, the lowest energy that is looked at, so no onset is given. A clear window, in which it stays under 1 just above the plasmon, is looked for only where the plasmon lies under 5 eV.", "At 633 nm, by axis, ε is 20 + 8.1i across c and 39 + 15i along c. Depending on the polarisation, it reflects 42% across c and 54% along c, a contrast of 12 points.", "Between 0.5 and 5 eV, a small sphere of it in water absorbs with its most prominent peak at 3.60 eV, where its cross-section for each volume is 21 μm² per μm³ and ε is 1.7 + 11i for the polarisation that absorbs most. By 5 eV that cross-section has risen further, to 26. The sphere's plasmon needs ε₁ near −3.5 and a small ε₂.", "From 2.57 eV to 3.29 eV, ε₁ is negative for one polarisation and positive for another, and that is the widest of several such stretches. But to count as hyperbolic it has to be larger in size than ε₂ in both, and no such range is 0.05 eV wide. Within that stretch it comes nearest at 2.92 eV, where ε is 19 + 25i across c and −6.4 + 23i along c."]}, "run_times": {"this_property": ["r²SCAN single point with independent-particle optics (4 atoms, 1,024 k-points, 24 empty bands): 3.3 min on 4 vCPUs (AMD EPYC)."]}}